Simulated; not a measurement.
{"formula": "CuAu6Zn8", "space_group": "R-3", "property": "relaxed structure and formation energy", "method": {"name": "r²SCAN", "program": "our DFT code", "known_error": "On alloys and other crystals with few anions or none in our tests, it missed measured formation enthalpies by 0.05 eV per atom and volumes by 1.5% on average. Its competing phases and elements may have used any of our builds. Put on one zero, their energies agreed within 0.13 meV per atom in nine of ten, but about one magnetic run in fifty ended in another state."}, "notes": ["A learned potential took the relaxation's first steps, and DFT finished it. No distortion of lower symmetry was looked for, except any that an order of spins or orbitals brings, so the crystal may be unstable against one.", "The values with spin–orbit coupling rest on a further run, with no atom moved. All the others leave it out. In our tests on six compounds, our DFT code and VASP differed by 0.01 eV per atom on average in the coupling's effect on the formation energy.", "The hull is built from a list of measured and predicted phases of these elements, in the same method. Most of those were relaxed by a learned potential and then loosely by DFT, which in a few left the potential's cell as it was.", "In our tests the cohesive energies of 22 transition metals missed by 0.4 eV per atom on average, and a compound carries its elements' errors in proportion.", "The states at the Fermi level are averaged over about 0.1 eV.", "A label such as Zn1 counts that element's sites, in the structure's order.", "The formation energy is relative to fcc Cu, fcc Au and hcp Zn.", "Our list of phases has no other structure of this formula, so none was compared."], "values": {"formation_energy_eV_per_atom": -0.176, "energy_above_hull_meV_per_atom": 34, "cohesive_energy_eV_per_atom": 2.59, "band_gap_eV": 0.0, "states_at_fermi_level_per_eV_per_atom": 0.3, "unenhanced_sommerfeld_coefficient_mJ_per_K2_per_mol_of_atoms": 0.71, "density_g_per_cm3": 11.48, "volume_Å3_per_atom": 17.06, "magnetic_order": "none", "formation_energy_with_spin_orbit_eV_per_atom": -0.192, "band_gap_with_spin_orbit_eV": 0.0, "states_at_fermi_level_with_spin_orbit_per_eV_per_atom": 0.31, "dimensions_of_bonding": 3, "is_polar": false, "nearest_neighbours_Å": {"Au–Zn": 2.55, "Cu–Au": 2.63}, "neighbours": {"Cu": "6 Au at 2.63 Å and 6 Zn at 3.10 Å", "Au": "7 Zn at 2.55 to 2.78 Å, 1 Cu at 2.63 Å and 3 Au (2 at 3.05 and 1 at 3.07 Å)", "Zn1": "6 Au (3 at 2.64 and 3 at 2.65 Å) and 6 Zn (3 at 3.10 and 3 at 3.16 Å)", "Zn2": "5 Au at 2.55 to 2.78 Å, 5 Zn at 2.92 to 3.16 Å and 1 Cu at 3.10 Å"}, "lowest_mixture_of_other_formulas": [{"formula": "AuZn", "space_group": "P2_13", "share_of_atoms": 0.773, "formation_energy_eV_per_atom": -0.232, "structure_is_by_analogy": true}, {"formula": "Cu5Zn8", "space_group": "I-43m", "share_of_atoms": 0.173, "formation_energy_eV_per_atom": -0.126, "structure_is_from": "the Materials Project"}, {"formula": "AuZn3", "space_group": "Pm-3n", "share_of_atoms": 0.053, "formation_energy_eV_per_atom": -0.18, "structure_is_from": "the Materials Project"}], "energy_above_that_mixture_meV_per_atom": 34}, "structure": {"cell": {"a": 7.444, "c": 15.995}, "sites": [["Cu", "3a", 0, 0, 0], ["Au", "18f", 0.0002, 0.3349, 0.6108], ["Zn", "6c", 0, 0, 0.3358], ["Zn", "18f", 0.0011, 0.3307, 0.1181]], "relaxed_in": "r²SCAN", "before_relaxation": {"source": "a calculated one from the Alexandria database", "space_group": "R-3", "cell": {"a": 7.592, "c": 16.123}, "sites": [["Cu", "3a", 0, 0, 0], ["Au", "18f", 0.0002, 0.3346, 0.6113], ["Zn", "6c", 0, 0, 0.3351], ["Zn", "18f", 0.0011, 0.3296, 0.1179]]}}, "notes_on_the_results": {"notes": ["The AuZn in the mixture lies 10 meV per atom below a measured form, which is in space group Pm-3m (COD 1510322).", "No lower state came from starting with parallel spins."]}, "run_times": {"relaxation_and_ground_state": ["The learned potential PET-MAD, first guess at the structure, which DFT may not use (15 atoms): 17 s on 4 vCPUs (AMD EPYC).", "Our DFT code, r²SCAN single point, 2 runs (15 atoms): 24 s (5×5×5 k-mesh, light settings) and 31 s (50 k-points, spin-polarised) on 4 vCPUs (Intel Xeon).", "Our DFT code, r²SCAN single point, 3 runs (15 atoms): from 5 s (5×5×5 k-mesh, spin-polarised, light settings) to 13 s (448 k-points) on 16 vCPUs, summing to 24 s.", "Our DFT code, r²SCAN relaxation (15 atoms, 162 k-points, 5 steps): 14 s on 16 vCPUs (Intel Xeon).", "Our DFT code, r²SCAN single point with band energies (15 atoms, 162 k-points, bands at 172 k-points): 16 s on 16 vCPUs (AMD EPYC).", "Our DFT code, r²SCAN single point with density of states (15 atoms, 80 k-points, 640-point k-mesh for the density of states): 10 s on 16 vCPUs (AMD EPYC).", "Our DFT code, r²SCAN+SOC single point with density of states (15 atoms, 80 k-points, 640-point k-mesh for the density of states): 31 s on 16 vCPUs (AMD EPYC).", "Together these used 30 vCPU-minutes."]}}